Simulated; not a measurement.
{"formula": "Nb2O5", "space_group": "P1", "property": "surface energy and band edges", "of": {"face": "(0 0 1)", "terminations": ["3 O, with O at 0.22 Å, 3 O at 0.40 Å and 4 Nb at 0.58 Å beneath it as cut", "3 O, with O at 0.22 Å, 3 O at 0.40 Å and 4 Nb at 0.58 Å beneath it as cut"]}, "method": {"name": "r²SCAN on a slab, with HSE06 for the band edges that are marked so", "program": "dft", "known_error": "In our tests on ten faces, ionisation energies were on average 0.4 eV off in HSE06 and 0.8 in r²SCAN, and up to 1.1 and 1.7 too low (MgO), and seven faces' affinities 0.3 and 0.4 eV off on average, and up to 0.9 and 1.2; the surface energy is untested."}, "notes": ["The band edges are the crystal's own, and leave out the face's states in the gap, which either side may hold.", "The cut breaks 14.6 Nb–O (2.29 to 2.49 Å) bonds per nm², for the two new faces together.", "The slab's two sides end in the same planes, but their atoms may lie differently, so its energy and stress are their means, and any pair of numbers has one for each.", "The slab is bare and stoichiometric. A learned potential (PET-OMat) chose its cut and starting positions, from which r²SCAN relaxed it, with its middle held. A reconstruction may have been missed.", "The remaining notes are on the crystal's structure and ground state.", "The gap in r²SCAN is typically 20 to 30% too narrow, by our tests."], "structure": {"cell": {"a": 3.809, "b": 14.487, "c": 15.202, "alpha": 104.89, "beta": 97.24, "gamma": 97.51}, "sites": [["Nb", "1a", 0, 0, 0], ["Nb", "1a", 0.008, 0.8072, 0.262], ["Nb", "1a", 0.0754, 0.6235, 0.5349], ["Nb", "1a", 0.1689, 0.0757, 0.2613], ["Nb", "1a", 0.2097, 0.8895, 0.5351], ["Nb", "1a", 0.3432, 0.1587, 0.5313], ["Nb", "1a", 0.423, 0.1159, 0.7341], ["Nb", "1a", 0.5553, 0.3851, 0.7303], ["Nb", "1a", 0.6019, 0.1988, 0.0042], ["Nb", "1a", 0.688, 0.651, 0.7304], ["Nb", "1a", 0.7101, 0.4674, 0.0036], ["Nb", "1a", 0.768, 0.2745, 0.2655], ["Nb", "1a", 0.8255, 0.9214, 0.733], ["Nb", "1a", 0.8357, 0.7285, -0.0005], ["Nb", "1a", 0.928, 0.5461, 0.266], ["Nb", "1a", 0.9405, 0.3532, 0.5325], ["O", "1a", 0.0117, 0.481, 0.5476], ["O", "1a", 0.0267, 0.3696, 0.6881], ["O", "1a", 0.0755, 0.1592, 0.9925], ["O", "1a", 0.0913, 0.0523, 0.1314], ["O", "1a", 0.1092, 0.9524, 0.2643], ["O", "1a", 0.1387, 0.871, 0.4155], ["O", "1a", 0.1511, 0.7612, 0.5462], ["O", "1a", 0.1703, 0.6519, 0.6942], ["O", "1a", 0.2131, 0.4517, 0.9858], ["O", "1a", 0.2555, 0.2392, 0.2746], ["O", "1a", 0.2619, 0.1178, 0.4089], ["O", "1a", 0.3082, 0.0476, 0.5731], ["O", "1a", 0.3274, 0.9517, 0.7067], ["O", "1a", 0.3563, 0.7397, 0.9881], ["O", "1a", 0.4061, 0.5345, 0.2771], ["O", "1a", 0.4386, 0.3228, 0.5587], ["O", "1a", 0.4579, 0.227, 0.6925], ["O", "1a", 0.5049, 0.1567, 0.8565], ["O", "1a", 0.5127, 0.0353, 0.9908], ["O", "1a", 0.5456, 0.8228, 0.2799], ["O", "1a", 0.5936, 0.6226, 0.571], ["O", "1a", 0.614, 0.5133, 0.7192], ["O", "1a", 0.6228, 0.4037, 0.85], ["O", "1a", 0.6622, 0.3221, 1.0011], ["O", "1a", 0.677, 0.2222, 0.134], ["O", "1a", 0.6936, 0.1153, 0.273], ["O", "1a", 0.7388, 0.905, 0.5773], ["O", "1a", 0.7534, 0.7935, 0.7177], ["O", "1a", 0.7692, 0.695, 0.8523], ["O", "1a", 0.7851, 0.5934, 0.9846], ["O", "1a", 0.8139, 0.5069, 0.1333], ["O", "1a", 0.8325, 0.3995, 0.2702], ["O", "1a", 0.8555, 0.3051, 0.4093], ["O", "1a", 0.869, 0.1975, 0.5442], ["O", "1a", 0.8972, 0.0771, 0.7213], ["O", "1a", 0.9118, 0.9694, 0.8561], ["O", "1a", 0.9329, 0.8749, 0.9952], ["O", "1a", 0.9397, 0.7677, 0.1322], ["O", "1a", 0.9814, 0.6812, 0.2809], ["O", "1a", 0.9927, 0.5796, 0.4129]], "relaxed_in": "r²SCAN", "starting_structure": "a calculated one from the Materials Project", "slab": {"atoms": 112, "thickness_A": 29.0, "surface_cell": {"a": 3.81, "b": 14.49, "gamma": 97.5}}}, "values": {"mean_surface_energy_J_per_m2": 0.6, "ionisation_energy_eV": [6.49, 6.48], "electron_affinity_eV": [4.35, 4.34], "ionisation_energy_hse06_eV": [7.11, 7.1], "electron_affinity_hse06_eV": [4.06, 4.05], "filled_surface_states_above_valence_top_eV": 0.15, "mean_tensile_surface_stress_averaged_over_directions_N_per_m": 2.7, "outer_atoms_move_out_from_slab_middle_A": [{"O": {"least": -0.15, "greatest": -0.05}}, {"O": {"least": -0.15, "greatest": -0.05}}]}, "measured": ["Measured on Nb2O5 (phase not stated): electron affinity 4.33 eV.", "Measured on Nb2O5 (phase not stated): electron affinity 4.25 eV.", "Measured on Nb2O5 (phase not stated): electron affinity 4.25 eV (from conduction band minimum versus vacuum).", "Measured on Nb2O5 (phase not stated): ionisation energy 7.79 eV."], "ground_state": {"method": "r²SCAN", "program": "dft", "energy_above_hull_meV_per_atom": 0, "magnetic_order": "none"}, "run_times": {"this_property": ["The learned potential PET-OMat, first guess at the structure, which DFT may not use (56 atoms): 23 s on 4 vCPUs (Intel Xeon).", "The learned potential PET-OMat, screening and relaxations of candidate slabs, 3 runs: from 7.2 min (at most 128 atoms, 1 face) to 14 min (at most 128 atoms, 8 faces) on 16 vCPUs, summing to 32 min.", "r²SCAN single point, 10 runs: from 15 s (56 atoms, 4 k-points, cell with vacuum) to 2.7 min (112 atoms, 12 k-points, cell with vacuum) on 16 vCPUs (Intel Xeon), summing to 11 min.", "r²SCAN relaxation in a fixed cell, 4 runs (10 k-points, cell with vacuum): from 57 s (56 atoms, 6 steps) to 3.9 min (112 atoms, 8 steps) on 16 vCPUs (Intel Xeon), summing to 8.7 min.", "r²SCAN single point with band energies, 4 runs: from 20 s (56 atoms, 12 k-points, bands at 1 k-point) to 5.1 min (112 atoms, 12 k-points, bands at 26 k-points, cell with vacuum) on 16 vCPUs (Intel Xeon), summing to 11 min.", "HSE06 single point with band energies (56 atoms, 10 k-points, bands at 3 k-points): 2.1 min on 32 vCPUs (Intel Xeon).", "HSE06 single point, 2 runs (56 atoms, 4 k-points, cell with vacuum): 2.2 to 2.8 min each on 16 vCPUs (Intel Xeon).", "Together these used 19 vCPU-hours.", "These runs were for 2 cuts of its faces together."]}}